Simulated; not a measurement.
{"formula": "CaFeSi3", "space_group": "I4mm", "property": "plasma frequency and Fermi velocity", "method": {"name": "r²SCAN", "program": "The DFT code and BoltzTraP2 26.3.1", "known_error": "In our tests on 28 metals, its plasma frequencies missed the measured ones by 13% in the median and were mostly too high, most of all in the magnets Fe and FeSn, at 1.7 and 2.6 times the measured."}, "notes": ["BoltzTraP2 interpolated the bands from 552 irreducible k-points. The sums over the Fermi surface are at 300 K, without spin–orbit coupling, averaged over magnetic domains. The plasma frequency is Drude's, unscreened. All electrons are taken to have one mean free path λ, which isn't calculated. Correlations that make electrons heavier are left out.", "These are the figures of the magnetic order that is given, and can change much with that order.", "The remaining notes are on the crystal's structure and ground state.", "r²SCAN puts the magnetic metals Cr, Fe and Co too low in energy beside many of their compounds, so one that has been made can seem unstable, most of all where that element is among its competing phases."], "caution": "The crystal's structure or ground state is in some doubt; see the notes after the results.", "structure": {"cell": {"a": 4.017, "c": 9.927}, "sites": [["Ca", "2a", 0, 0, 0], ["Fe", "2a", 0, 0, 0.349], ["Si", "2a", 0, 0, 0.5787], ["Si", "4b", 0, 0.5, 0.2452]], "relaxed_in": "r²SCAN", "starting_structure": "a calculated one from the Open Quantum Materials Database"}, "values": {"plasma_frequency_eV": 2.49, "rms_fermi_velocity_1e5_m_per_s": 2.79, "resistivity_times_mean_free_path_1e-16_ohm_m2": 24.6, "lowest_plasma_frequency_eV": 2.06, "highest_plasma_frequency_eV": 2.67, "resistivity_times_mean_free_path_along_best_axis_1e-16_ohm_m2": 21.5, "resistivity_times_mean_free_path_along_worst_axis_1e-16_ohm_m2": 34.7}, "ground_state": {"method": "r²SCAN", "program": "dft", "energy_above_hull_meV_per_atom": 176, "magnetic_order": "antiferromagnetic", "kind_of_order_is_decided_in_this_method": false}, "notes_on_the_results": {"notes": ["The plasma frequency is 2.67 eV in the ab plane and 2.06 along c, with a root mean square of 2.49. On their own k-mesh, these sums have 0.49 states per eV and atom at the Fermi level.", "The resistivity times λ is 21.5 × 10⁻¹⁶ Ω m² in the ab plane and 34.7 along c, with a harmonic mean of 24.6.", "The remaining notes are on the crystal's structure and ground state.", "The magnetic order is undecided, since the lowest states are too close to rank with confidence. DFT often gives a metal weak moments that the real one lacks, so this one's may not be real."]}, "run_times": {"this_property": ["r²SCAN single point with band energies, 5 runs (10 atoms, 576 k-points, spin-polarised): from 29 s to 1.9 min (both of those: bands at 320 k-points) on 16 vCPUs, summing to 5.0 min.", "BoltzTraP2, band interpolation and Boltzmann transport, 3 runs (10 atoms, 14 bands): from 3 s (84 irreducible k-points) to 5 s (552 irreducible k-points) on 4 vCPUs (AMD EPYC), summing to 12 s.", "Together these used 81 vCPU-minutes."]}}